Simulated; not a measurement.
{"formula": "Zr4Co3Ir", "space_group": "Pmmm", "property": "orbital make-up of the electronic states", "method": {"name": "r²SCAN, with Löwdin's projections of the states", "program": "our DFT code", "known_error": "In our tests on 61 crystals, our DFT code and VASP agreed within 0.05 eV on a centre and 1 point on a share nine times in ten, but another choice of orbitals often changes a share by 10 to 60% of itself, and typically moves a centre by 0.1 eV, or by 0.3 for an early metal's d and 0.7 for a metal's p."}, "notes": ["Our DFT code projects the states on free atoms' orbitals, made orthogonal by Löwdin's method, and our own script averages over energy, so counts and shares are approximate.", "A shell's centre is the mean energy of the middle 80% of its filled states, over all its element's atoms, and its marks are the means around their 10% and 90% points. Its count includes its share of the bonds, so a formally empty shell has one too.", "Energies are from the Fermi level, and states are counted down to −12 eV, or −17 for Zr 4d. A shell may have gaps between its marks, so its centre is a mean and needn't be a level. Weight in a distant band can pull a mark far out, and the centre too.", "Densities of states are of both spins, and are converged to about 5%, except beside narrow peaks and in dips. Those at the Fermi level are averaged over about 0.1 eV, so beside a steep edge they take in its tail.", "The rest of the states lies in shells that aren't named, such as most elements' outer s, or in no orbital, as between the atoms. Most metals' empty p shells aren't projected on, so their neighbours' counts and shares take in part of that weight.", "These states are calculated without spin–orbit coupling, which would split Ir 5d.", "The remaining notes are on the crystal's structure and ground state.", "r²SCAN can give a metal moments that are too large, or that the real one lacks, and can choose the wrong order."], "structure": {"cell": {"a": 3.244, "b": 4.567, "c": 9.14}, "sites": [["Zr", "1a", 0, 0, 0], ["Zr", "1c", 0, 0, 0.5], ["Zr", "2r", 0, 0.5, 0.2443], ["Co", "1f", 0.5, 0.5, 0], ["Co", "2s", 0.5, 0, 0.2491], ["Ir", "1h", 0.5, 0.5, 0.5]], "relaxed_in": "r²SCAN", "starting_structure": "a calculated one from the Alexandria database"}, "values": {"filled_shells": {"Zr 4d": {"electrons_per_atom": 3.1, "centre_eV": -2.57, "lower_mark_eV": -4.6, "upper_mark_eV": -0.5}, "Co 3d": {"electrons_per_atom": 7.7, "centre_eV": -2.48, "lower_mark_eV": -3.9, "upper_mark_eV": -1.4}, "Ir 5d": {"electrons_per_atom": 7.9, "centre_eV": -3.58, "lower_mark_eV": -4.8, "upper_mark_eV": -2.0}}, "states_at_the_fermi_level_per_eV_per_atom": 0.58, "mean_states_per_eV_per_atom_in_ranges_from_the_fermi_level": {"−1.5 to 0 eV": 0.72, "−0.3 to 0 eV": 0.54, "0 to 0.3 eV": 0.63, "0 to 1.5 eV": 0.99}, "shares_at_the_fermi_level_percent": {"Zr 4d": 64, "Co 3d": 14, "Ir 5d": 6, "the rest": 17}, "states_at_the_fermi_level_per_eV_per_atom_of_its_element": {"Zr 4d": 0.74, "Co 3d": 0.22, "Ir 5d": 0.27}}, "ground_state": {"method": "r²SCAN", "program": "our DFT code", "energy_above_hull_meV_per_atom": 0, "magnetic_order": "ferromagnetic"}, "notes_on_the_results": {"notes": ["Within 1.5 eV of the Fermi level the density of states, per eV and atom and averaged over about 0.1 eV, is highest (1.98) at +1.40 eV. Within 1.5 eV of the Fermi level it is lowest (0.47) at −0.85 eV."]}, "run_times": {"this_property": ["Our DFT code, r²SCAN single point with density of states (8 atoms, 352 k-points, 2,400-point k-mesh for the density of states, spin-polarised): 62 s on 16 vCPUs (AMD EPYC)."]}}